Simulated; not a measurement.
{"formula": "TmMnO3", "space_group": "Pnma", "property": "dielectric response", "method": {"name": "r²SCAN+U (U = 1.7 eV on Mn) finite displacements for the vibrations and the Born charges, by forces and Berry phases, and HSE06 perturbation theory for the electronic permittivity, at 0 K, in its magnetic order", "program": "our DFT code", "known_error": "In our tests of this method on magnetic insulators in which HSE06 gave a value, most of them with a U, the electronic permittivity was typically 5% from the measured one (12 crystals, whose mean errors reached 10%), and the static one typically 7% (15, many measured at room temperature, whose mean errors reached 21%), but no tested crystal had 4f in the core."}, "notes": ["Perturbation theory here doesn't take r²SCAN with spin, so the electronic permittivity is HSE06's, on the same structure.", "The indices and the reflectance, at normal incidence, hold well below the gap and above the vibrations, and the polarisability is by Clausius and Mossotti's relation. A single permittivity is a mean over directions, and the single index and the reflectance follow from the mean electronic permittivity. The principal indices are listed lowest first, and the birefringence is their spread.", "Tensors have x along a and y in the plane of a and b, and a Born tensor is that of the atom at its site's listed position, with a row for each direction of the field. An element's sites are numbered in the structure's order.", "The listed frequencies are harmonic, at Γ and transverse, with each degenerate set given once. Stability away from Γ wasn't calculated.", "The remaining notes are on the crystal's structure and ground state.", "A real form can lie above another if it is made at high pressure or temperature. DFT can also misrank two forms, as r²SCAN puts rutile above anatase, and hcp Co above bcc.", "Tm is calculated as trivalent, with its 4f electrons held in the core, so their moment and levels are left out. Its PAW file is pslibrary's, regenerated with an added f projector that was set by agreement with VASP.", "Tm's empty 4f level may really lie below the conduction band, and narrow the gap.", "In our tests on oxides, the gap in r²SCAN with a U missed measured ones by 0.5 eV on average, and was about as often too wide as too narrow.", "r²SCAN+U can choose the wrong magnetic order, or give one to a crystal that really has none."], "caution": "Some of these results are doubtful; see the notes after them.", "values": {"static_permittivity": 17.3, "electronic_permittivity": 4.89, "ionic_permittivity": 12.4, "refractive_index": 2.21, "principal_refractive_indices": [2.18, 2.186, 2.264], "birefringence": 0.085, "reflectance_below_the_gap": 0.142, "electronic_polarisability_Å3_per_formula_unit": 7.42, "static_permittivity_tensor": [[14.5, 0, 0], [0, 17.8, 0], [0, 0, 19.6]], "electronic_permittivity_tensor": [[4.75, 0, 0], [0, 4.78, 0], [0, 0, 5.13]], "born_charges_e": [{"site": "Tm", "mean": 3.77, "tensor": [[3.67, 0, -0.18], [0, 3.59, 0], [0.71, 0, 4.04]]}, {"site": "Mn", "mean": 3.29, "tensor": [[2.91, -0.42, -0.27], [-0.32, 3.38, -0.34], [0.02, 0.3, 3.59]]}, {"site": "O1", "mean": -2.31, "tensor": [[-1.87, 0, -0.11], [0, -3.02, 0], [-0.14, 0, -2.04]]}, {"site": "O2", "mean": -2.38, "tensor": [[-2.35, 0, 0.62], [0.12, -1.97, 0.08], [0.18, 0.23, -2.8]]}], "infrared_active_frequencies_cm-1": [96, 120, 148, 178, 180, 205, 235, 257, 287, 291, 313, 334, 339, 340, 371, 376, 412, 488, 518, 531, 544, 550, 582, 583, 587], "permittivity_that_each_adds": [0.03, 0.12, 2.4, 1.95, 0.03, 0.2, 1.19, 1.54, 0.03, 0.0, 0.09, 0.15, 0.06, 0.19, 1.08, 1.35, 0.35, 0.59, 0.03, 0.16, 0.01, 0.0, 0.41, 0.33, 0.1], "other_optical_frequencies_cm-1": [78, 110, 112, 119, 138, 139, 156, 165, 204, 271, 272, 294, 311, 322, 334, 339, 345, 346, 359, 406, 409, 465, 475, 482, 500, 524, 545, 546, 578, 595, 597, 626], "highest_polar_longitudinal_frequency_cm-1": 714}, "measured": ["Measured: highest zone-centre phonon 619 cm⁻¹ (polycrystal, 295 K, Raman scattering)."], "structure": {"cell": {"a": 5.778, "b": 7.32, "c": 5.205}, "sites": [["Tm", "4c", 0.0856, 0.25, 0.4806], ["Mn", "4a", 0, 0, 0], ["O", "4c", 0.4546, 0.25, 0.6239], ["O", "8d", 0.1713, 0.5581, 0.6978]], "relaxed_in": "r²SCAN+U (U = 1.7 eV on Mn)", "starting_structure": "a calculated one from the Materials Project"}, "ground_state": {"method": "r²SCAN+U", "program": "our DFT code", "energy_above_hull_meV_per_atom": 30, "magnetic_order_without_4f_moments": "ferromagnetic"}, "notes_on_the_results": {"notes": ["Of the 12.4 that the ions add to the mean permittivity, 2.40 comes from the vibration at 148 cm⁻¹ (kinetic energy 43% O, 31% Tm and 26% Mn), 1.95 from that at 178 cm⁻¹ (34% O, 33% Tm and 33% Mn) and 1.54 from that at 257 cm⁻¹ (50% O and 48% Mn). The lowest vibration that adds 0.1 or more is at 120 cm⁻¹ (80% Tm and 16% Mn), and adds 0.12. The polar vibrations' mean frequency, weighted by what each adds and taken over inverse squares, is 218 cm⁻¹.", "The lowest optical vibration's kinetic energy is 84% Tm and 10% Mn, and the highest one's 98% O.", "Where the gap without exact exchange is narrow or closed, as it is here, HSE06's electronic permittivity can be far off.", "The structure's symmetry forbids piezoelectricity.", "For comparison, the crystal was relaxed again and calculated wholly in PBEsol, with a U of 3.9 eV on Mn. Its volume there is 0.5% smaller. Its gap on the k-mesh is then 0.52 eV. That gives a mean electronic permittivity of 6.36 and a static one of 19.0, with the lowest vibration at 77 cm⁻¹. That relaxation, and any run in PBEsol with phonons or Berry phases, count in this record's times, but not in its values.", "The remaining notes are on the crystal's structure and ground state.", "The crystal lies 30 meV per atom above another structure of this formula, one from the Materials Project in space group P6_3cm.", "The gap depends on the magnetic order: on the k-points of the final runs in r²SCAN+U, an order with opposed spins at +3.8 meV per Mn has a gap about 0.8 eV wider than the given order's."]}, "run_times": {"this_property": ["Our DFT code, r²SCAN+U finite-difference Γ-point phonons with their ground state (20 atoms, 180 k-points, spin-polarised): 8.4 min on 16 vCPUs (AMD EPYC).", "Our DFT code, r²SCAN+U single point with Berry-phase polarisation, 18 runs (20 atoms, 245 k-points, spin-polarised): 11 s to 1.9 min each on 16 vCPUs, summing to 24 min.", "Our DFT code, HSE06 single point (20 atoms, 36 k-points, spin-polarised): 3.3 min on 16 vCPUs (Intel Xeon).", "Our DFT code, HSE06 DFPT permittivity and Born charges with their ground state (20 atoms, 36 k-points, 144-point k-mesh for the field's response in a reduced basis, 12-point k-mesh for the exact exchange in that response, spin-polarised): 2.5 h on 32 vCPUs (Intel Xeon).", "Our DFT code, PBEsol+U single point, 6 runs (20 atoms, spin-polarised): from 18 s (24 k-points, light settings) to 83 s (180 k-points) on 4 vCPUs (Intel Xeon), summing to 4.6 min.", "Our DFT code, PBEsol+U search for the lowest filling of the orbitals, 2 runs (20 atoms, 18 k-points, spin-polarised, light settings): 15 to 20 s each on 4 vCPUs (Intel Xeon).", "Our DFT code, PBEsol+U relaxation (20 atoms, 96 k-points, spin-polarised, 5 steps): 56 s on 16 vCPUs (Intel Xeon).", "Our DFT code, PBEsol+U single point with band energies, 2 runs (20 atoms, 180 k-points, spin-polarised): 36 s (bands at 24 k-points) and 39 s (bands at 137 k-points) on 16 vCPUs (Intel Xeon).", "Our DFT code, PBEsol+U DFPT Γ-point phonons, permittivity and Born charges with their ground state (20 atoms, 180 k-points, 720-point k-mesh for the field's response in a reduced basis, spin-polarised): 39 min on 16 vCPUs (Intel Xeon).", "Together these used 99 vCPU-hours."]}}